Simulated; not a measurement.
{"formula": "Ba2Zn4GeSi3", "space_group": "P-4m2", "property": "plasma frequency and Fermi velocity", "method": {"name": "r²SCAN", "program": "The DFT code and BoltzTraP2 26.3.1", "known_error": "In our tests on 28 metals, its plasma frequencies missed the measured ones by 13% in the median and were mostly too high, most of all in the magnets Fe and FeSn, at 1.7 and 2.6 times the measured."}, "notes": ["BoltzTraP2 interpolated the bands from 4158 irreducible k-points. The sums over the Fermi surface are at 300 K, without spin–orbit coupling. The plasma frequency is Drude's, unscreened. All electrons are taken to have one mean free path λ, which isn't calculated. Correlations that make electrons heavier are left out."], "structure": {"cell": {"a": 4.439, "c": 10.554}, "sites": [["Ba", "2g", 0, 0.5, 0.2455], ["Zn", "1a", 0, 0, 0], ["Zn", "1b", 0.5, 0.5, 0], ["Zn", "2g", 0, 0.5, 0.6316], ["Ge", "1c", 0.5, 0.5, 0.5], ["Si", "1d", 0, 0, 0.5], ["Si", "2g", 0, 0.5, 0.8723]], "relaxed_in": "r²SCAN", "starting_structure": "a calculated one from the Alexandria database"}, "values": {"plasma_frequency_eV": 4.69, "rms_fermi_velocity_1e5_m_per_s": 8.94, "resistivity_times_mean_free_path_1e-16_ohm_m2": 22.1, "lowest_plasma_frequency_eV": 1.87, "highest_plasma_frequency_eV": 5.59, "resistivity_times_mean_free_path_along_best_axis_1e-16_ohm_m2": 16.3, "resistivity_times_mean_free_path_along_worst_axis_1e-16_ohm_m2": 79.2}, "ground_state": {"method": "r²SCAN", "program": "dft", "energy_above_hull_meV_per_atom": 38, "magnetic_order": "none"}, "notes_on_the_results": {"notes": ["The plasma frequency is 5.59 eV in the ab plane and 1.87 along c, with a root mean square of 4.69. On their own k-mesh, these sums have 0.22 states per eV and atom at the Fermi level.", "The resistivity times λ is 16.3 × 10⁻¹⁶ Ω m² in the ab plane and 79.2 along c, with a harmonic mean of 22.1."]}, "run_times": {"this_property": ["r²SCAN single point with band energies (10 atoms, 256 k-points, bands at 50 k-points): 21 s on 4 vCPUs (AMD EPYC).", "r²SCAN single point with band energies, 11 runs (10 atoms, 256 k-points): from 10 s (bands at 252 k-points) to 67 s (bands at 2,079 k-points) on 16 vCPUs (AMD EPYC), summing to 5.0 min.", "BoltzTraP2, band interpolation and Boltzmann transport, 5 runs (10 atoms): from 7 s (5 bands, 50 irreducible k-points) to 25 s (6 bands, 1,560 irreducible k-points) on 4 vCPUs, summing to 61 s.", "BoltzTraP2, band interpolation and Boltzmann transport (10 atoms, 6 bands, 4,158 irreducible k-points): 1.7 min on 32 vCPUs (Intel Xeon).", "Together these used 2.3 vCPU-hours."]}}